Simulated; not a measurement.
{"formula": "C10H2Ag4O8", "space_group": "P2_1/c", "property": "band gap", "method": {"name": "HSE06, without phonons or spin–orbit coupling, but for the values that name the coupling", "program": "dft", "known_error": "In our tests on 80 compounds of Cu or Ag, HSE06 missed the measured gap by 0.35 eV on average, and was usually too narrow."}, "notes": ["Coordinates of k are in the reciprocal axes of the conventional cell."], "caution": "The crystal's structure or ground state is in some doubt; see the notes after the results.", "values": {"band_gap_eV": 3.37, "gap_type": "indirect", "valence_top_at": "zone-boundary point k = (0.5, 0, 0)", "conduction_bottom_at": "zone-boundary point k = (0, 0.5, 0)", "least_direct_gap_eV": 3.46, "least_direct_gap_at": "zone-boundary point k = (0.5, 0, 0)", "band_gap_with_spin_orbit_eV": 3.35}, "structure": {"cell": {"a": 8.353, "b": 6.134, "c": 10.649, "beta": 87.43}, "sites": [["Ag", "4e", 0.0797, 0.0484, 0.2115], ["Ag", "4e", 0.1472, 0.6669, 0.0651], ["H", "4e", 0.379, 0.1948, 0.6247], ["C", "4e", 0.193, 0.1689, 0.9377], ["C", "4e", 0.3248, 0.6994, 0.3007], ["C", "4e", 0.3504, 0.0798, 0.9721], ["C", "4e", 0.4196, 0.5905, 0.3998], ["C", "4e", 0.4308, 0.1692, 0.0719], ["O", "4e", 0.1011, 0.2407, 0.5215], ["O", "4e", 0.1571, 0.1479, 0.8247], ["O", "4e", 0.2158, 0.6724, 0.8432], ["O", "4e", 0.357, 0.66, 0.1872]], "relaxed_in": "r²SCAN+rVV10", "starting_structure": "a measured one from the Crystallography Open Database"}, "ground_state": {"method": "r²SCAN+rVV10", "program": "dft", "energy_above_hull_meV_per_atom": 231, "band_gap_eV": 2.28, "magnetic_order": "none"}, "notes_on_the_results": {"notes": ["The gap with spin–orbit coupling is HSE06's, less the 0.02 eV that the coupling takes from the gap in r²SCAN on this structure.", "The remaining notes are on the crystal's structure and ground state.", "Its volume ends 5% smaller than in the measured structure from which it began."]}, "run_times": {"this_property": ["HSE06 single point with band energies (48 atoms, 18 k-points, bands at 8 k-points): 60 s on 16 vCPUs (AMD EPYC).", "r²SCAN single point (48 atoms, 18 k-points): 13 s on 4 vCPUs (AMD EPYC).", "r²SCAN single point (48 atoms, 72 k-points): 18 s on 16 vCPUs (AMD EPYC).", "r²SCAN single point with band energies, 3 runs (48 atoms, 18 k-points): from 9 s (bands at 9 k-points) to 21 s (bands at 54 k-points) on 16 vCPUs (AMD EPYC), summing to 45 s.", "r²SCAN+SOC single point with band energies (48 atoms, 18 k-points, with a search for the band edges over many further k-points): 45 s on 16 vCPUs (AMD EPYC).", "Together these used 46 vCPU-minutes.", "Of these, the runs added for a study of the band edges with spin–orbit coupling (methods run: r²SCAN, r²SCAN+SOC) used 30 vCPU-minutes.", "A calculation may also rest on runs that weren't added for it."]}}